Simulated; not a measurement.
{"formula": "YPtSb", "space_group": "F-43m", "property": "each d shell's own U and V, and the gap and moments with them", "method": {"name": "linear response for U and V in r²SCAN, starting from the crystal as relaxed in r²SCAN", "program": "dft", "settings": {"element": "Pt"}, "run_in": "r²SCAN+U+V", "as_run": ["The DFT code calculated U and V by linear response in r²SCAN, without spin and with no atom moved, and repeated that until they were self-consistent."], "by_quantity": ["band gap: r²SCAN with its own U and V"], "in_general": "U, the repulsion within a d shell, and V, that with the ligands' p shells, come from their occupations' response to shifted levels, self-consistently in r²SCAN, on the ground state's structure and magnetic order. A U belongs to its functional and orbitals, here the 2+ ions'. Gaps missed measured ones by 0.4 eV on average in chlorides, bromides and chalcogenides, and 1 in oxides. MnF₂'s is over 3 eV too narrow. The DFT code calculates the states, their responses and each U and V. Our own scripts take means, gaps and orbitals' shares from its outputs, and the middle of any V that it gives only as a range.", "caveats": ["U and V are calculated, but the orbitals on which they act were chosen here partly for giving gaps nearer to some measured ones, perhaps including this crystal's."]}, "notes": ["The DFT code calculated U and V by linear response in r²SCAN, without spin and with no atom moved, and repeated that until they were self-consistent.", "The d shell is full on Pt, which gets no U, since a full shell barely responds."], "values": {"mean_U_by_linear_response_in_r²SCAN_in_eV": null, "mean_V_to_the_ligands_by_linear_response_in_r²SCAN_in_eV": null, "band_gap_by_r²SCAN+U+V_in_eV": 0.14, "band_gap_by_r²SCAN+U_with_its_own_U_and_no_V_in_eV": 0.13, "largest_moment_of_an_atom_by_r²SCAN+U+V_in_μB": 0}, "structure": {"cell": {"a": 6.585}, "sites": [["Y", "4a", 0, 0, 0], ["Pt", "4c", 0.25, 0.25, 0.25], ["Sb", "4b", 0.5, 0.5, 0.5]], "relaxed_in": "r²SCAN", "starting_structure": "a measured one from the Crystallography Open Database"}, "notes_on_the_results": {"notes": ["U: Y 2.10 eV. V: Y–Sb 0.12 eV at 3.29 Å.", "Occupations of the natural d orbitals, out of 1: Y, 1.60 electrons, 0.18 × 3, 0.13 × 2 of each spin.", "Band gap: U and V give 0.14 eV, the same U alone gives 0.13 eV, and plain r²SCAN gives 0.45 eV. A U lowers any orbital that bonding has more than half filled, even a formally empty one, and so can narrow a gap.", "Within 0.3 eV of the k-mesh's band edges, the valence band is 60% Y d, 22% Sb p and 5% Pt d, and the conduction band almost wholly of other orbitals than Pt d, Y d and Sb p. Here d is counted on the 2+ ions' orbitals, and the other orbitals are all the rest, such as s bands and the other cations' empty shells."]}, "run_times": {"this_calculation": ["r²SCAN+U+V self-consistent Hubbard parameters by DFPT with ground states and bands (3 atoms, 6×6×6 k-mesh, 2×2×2 q-mesh): 2.6 min on 4 vCPUs (Intel Xeon)."]}}